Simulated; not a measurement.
{"formula": "ScOBr", "space_group": "Pmmn", "property": "infrared spectrum", "method": {"name": "r²SCAN+rVV10, from the harmonic vibrations at Γ and the Born charges, with the response to a field in r²SCAN", "program": "dft", "known_error": "In our tests of r²SCAN on 200 measured infrared and Raman lines of 41 crystals, half of the frequencies were within 1.6% and nine in ten within 7%, soft ones worst, but no intensity was compared with a measurement."}, "notes": ["By symmetry, the optical modes are 3Ag + 3B2g + 3B3g, seen in Raman spectra alone; and 2B1u + 2B2u + 2B3u, seen in infrared spectra alone.", "Only a few kinds of bond are examined in naming a mode's motion, so it may also stretch others.", "The lines are at their harmonic, transverse frequencies. Stability away from Γ wasn't calculated. Intensities are areas, averaged over directions and for a mole of the formula as it's written. A relative one has the largest as 100, and is null where symmetry forbids the line. Brackets give the direction of the field that is absorbed. Only the main shares of the kinetic energy are given.", "The remaining notes are on the crystal's structure and ground state.", "The gap in r²SCAN+rVV10 is typically 20 to 30% too narrow, by our tests."], "caution": "Some of these results are doubtful; see the notes after them.", "values": {"infrared_active_lines": 6, "strongest_line_cm-1": 433, "its_intensity_km_per_mol": 929, "total_intensity_km_per_mol": 2108, "highest_polar_longitudinal_frequency_cm-1": 640, "lines": [{"frequency_cm-1": 48, "symmetry": "B3g", "relative_intensity": null, "raman_active": true, "kinetic_energy": "Br 100%"}, {"frequency_cm-1": 58, "symmetry": "B2u (∥ b)", "relative_intensity": 0, "raman_active": false, "kinetic_energy": "Br 43%, Sc 41%, O 15%"}, {"frequency_cm-1": 96, "symmetry": "B2g", "relative_intensity": null, "raman_active": true, "kinetic_energy": "Br 96%"}, {"frequency_cm-1": 143, "symmetry": "Ag", "relative_intensity": null, "raman_active": true, "kinetic_energy": "Br 91%"}, {"frequency_cm-1": 151, "symmetry": "B3u (∥ a)", "relative_intensity": 9, "raman_active": false, "kinetic_energy": "Sc 44%, Br 43%"}, {"frequency_cm-1": 235, "symmetry": "B2g", "relative_intensity": null, "raman_active": true, "kinetic_energy": "Sc 96%"}, {"frequency_cm-1": 249, "symmetry": "B1u (∥ c)", "relative_intensity": 3, "raman_active": false, "kinetic_energy": "Br 43%, Sc 42%"}, {"frequency_cm-1": 257, "symmetry": "B3g", "relative_intensity": null, "raman_active": true, "kinetic_energy": "Sc 98%"}, {"frequency_cm-1": 341, "symmetry": "B3u (∥ a)", "relative_intensity": 81, "raman_active": false, "kinetic_energy": "O 76%, Sc 24%", "motion": "stretches Sc–O"}, {"frequency_cm-1": 349, "symmetry": "Ag", "relative_intensity": null, "raman_active": true, "kinetic_energy": "O 84%, Sc 15%", "motion": "stretches Sc–O"}, {"frequency_cm-1": 380, "symmetry": "Ag", "relative_intensity": null, "raman_active": true, "kinetic_energy": "Sc 76%"}, {"frequency_cm-1": 433, "symmetry": "B2u (∥ b)", "relative_intensity": 100, "raman_active": false, "kinetic_energy": "O 73%, Sc 27%", "motion": "stretches Sc–O"}, {"frequency_cm-1": 482, "symmetry": "B2g", "relative_intensity": null, "raman_active": true, "kinetic_energy": "O 100%", "motion": "stretches Sc–O"}, {"frequency_cm-1": 528, "symmetry": "B1u (∥ c)", "relative_intensity": 33, "raman_active": false, "kinetic_energy": "O 74%, Sc 26%", "motion": "stretches Sc–O"}, {"frequency_cm-1": 583, "symmetry": "B3g", "relative_intensity": null, "raman_active": true, "kinetic_energy": "O 98%", "motion": "stretches Sc–O"}]}, "structure": {"origin_choice": 2, "cell": {"a": 3.547, "b": 3.936, "c": 8.656}, "sites": [["Sc", "2a", 0.25, 0.25, 0.1066], ["O", "2b", 0.25, 0.75, 0.0319], ["Br", "2b", 0.25, 0.75, 0.6654]], "relaxed_in": "r²SCAN+rVV10", "starting_structure": "a measured one from the Crystallography Open Database"}, "ground_state": {"method": "r²SCAN+rVV10", "program": "dft", "energy_above_hull_meV_per_atom": 0, "magnetic_order": "none"}, "notes_on_the_results": {"notes": ["The second strongest line, at 341 cm⁻¹, is 81% as strong as the strongest, so a small error could make them change places.", "The Born charges, as means over directions and each element's atoms, are 3.52 for Sc, −2.52 for O and −1.00 for Br. A line's dipole needn't follow from the mean Born charges, since their principal values run from 2.67 to 4.20 for Sc, from −3.24 to −1.68 for O and from −1.56 to −0.44 for Br.", "The remaining notes are on the crystal's structure and ground state.", "Learned potentials relaxed some other structures of this formula and put them higher, and DFT didn't calculate them, so one may still be lower."]}, "run_times": {"this_property": ["r²SCAN+rVV10 finite-difference Γ-point phonons with their ground state (6 atoms, 80 k-points): 15 s on 16 vCPUs (Intel Xeon).", "r²SCAN DFPT permittivity and Born charges with their ground state (6 atoms, 80 k-points, further k-points of its own for the field's response): 20 s on 4 vCPUs (AMD EPYC).", "Together these used 5.3 vCPU-minutes."]}}